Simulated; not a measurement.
{"material": "Cu₃Au(111) on NiSi(011) (MnP structure)", "family": "metal films on silicides and a germanide", "design": {"metal": "Cu3Au(111)", "substrate": "NiSi(011)"}, "interface": "Cu₃Au(111) on NiSi(011) (MnP structure)", "metal_structure": "L1₂", "model": "A clean film on a clean face, at 0 K. It is strained to a common cell with at least six of its atoms to a layer, and never to a smaller one or a multiple of that, even where the two lattices match, so it usually meets the face at many different sites. The work of adhesion is the work to part them, or twice the metal's surface energy if that is less. The contact angle follows from it by the Young–Dupré equation.", "method": "r²SCAN+rVV10 with PAW at 450 eV, in the DFT code. The learned potential PET-MAD searched for the face's reconstruction and the film's placing, and DFT relaxed the lowest that it found, with the ceramic's lower half held and the film's outer layers rigid. There is no dipole correction. Each material's crystal and surface energy, and an insulator's band edges, were calculated once beforehand, and aren't among this design's timed runs.", "check_against_measurements": {"summary": "No measurement of wetting was found for these crystals, so the values are unchecked. On insulating oxides and halides, the same method's changes were 0.73 J/m² off, against 0.84 for predicting none.", "properties": {}}, "warnings": ["The film is perfectly ordered, and none of its elements is let gather at a face. Its contact angle is only formal."], "work_of_adhesion_J_per_m2": 2.76, "work_to_part_J_per_m2": 2.76, "work_to_part_before_sides_relax_J_per_m2": 3.06, "work_to_part_by_PET_MAD_J_per_m2": 2.31, "given_back_as_sides_relax_J_per_m2": {"film": 0.25, "ceramic": 0.05}, "contact_angle_degrees": 46, "metal_surface_energy_J_per_m2": 1.63, "ceramic_surface_energy_mean_of_both_faces_J_per_m2": 1.97, "first_layer_above_highest_ceramic_atom_angstrom": 1.66, "first_layer_to_nearest_ceramic_atom": {"Au–Si": {"least_angstrom": 2.38, "mean_angstrom": 2.49, "film_atoms": 4, "film_atoms_near_the_least": 4, "near_means_within_angstrom": 0.35}, "Au–Ni": {"least_angstrom": 2.71, "mean_angstrom": 2.81, "film_atoms": 4, "film_atoms_near_the_least": 3, "near_means_within_angstrom": 0.35}, "Cu–Si": {"least_angstrom": 2.23, "mean_angstrom": 2.41, "film_atoms": 12, "film_atoms_near_the_least": 11, "near_means_within_angstrom": 0.35}, "Cu–Ni": {"least_angstrom": 2.61, "mean_angstrom": 2.84, "film_atoms": 12, "film_atoms_near_the_least": 9, "near_means_within_angstrom": 0.35}}, "in_the_top_angstrom_of_a_cell_of_the_bare_face": "2 Si and 4 Ni", "area_angstrom2": 99.2, "film_principal_strains": [0.067, -0.0283], "angle_as_laid_between_film_shortest_in_plane_bond_and_face_shortest_repeat_degrees": 0.0, "k_mesh": [5, 2, 1], "crystals": ["NiSi is indexed in Pnma, with a = 5.106 Å, b = 3.337 Å, c = 5.549 Å, as DFT relaxed it. It started from the Crystallography Open Database's entry 2300558, which PET-MAD relaxed first.", "Cu₃Au is indexed in Pm-3m, with a = 3.716 Å, as DFT relaxed it. It started from the Crystallography Open Database's entry 9013496, which PET-MAD relaxed first."], "structure_relaxed_by_PET_MAD": {"cell_angstrom": [[5.106, 0.0, 0.0], [0.0, 19.424, 0.0], [0.0, 0.0, 26.571]], "elements": ["Si", "Si", "Si", "Si", "Si", "Si", "Ni", "Ni", "Ni", "Ni", "Ni", "Ni", "Ni", "Ni", "Ni", "Ni", "Ni", "Ni", "Si", "Si", "Si", "Si", "Si", "Si", "Si", "Si", "Si", "Si", "Si", "Si", "Ni", "Ni", "Ni", "Ni", "Ni", "Ni", "Ni", "Ni", "Ni", "Ni", "Ni", "Ni", "Si", "Si", "Si", "Si", "Si", "Si", "Si", "Si", "Si", "Si", "Si", "Si", "Ni", "Ni", "Ni", "Ni", "Ni", "Ni", "Ni", "Ni", "Ni", "Ni", "Ni", "Ni", "Si", "Si", "Si", "Si", "Si", "Si", "Cu", "Cu", "Cu", "Cu", "Cu", "Cu", "Cu", "Cu", "Cu", "Cu", "Cu", "Cu", "Au", "Au", "Au", "Au", "Cu", "Cu", "Cu", "Cu", "Cu", "Cu", "Cu", "Cu", "Cu", "Cu", "Cu", "Cu", "Au", "Au", "Au", "Au", "Cu", "Cu", "Cu", "Cu", "Cu", "Cu", "Cu", "Cu", "Cu", "Cu", "Cu", "Cu", "Au", "Au", "Au", "Au", "Cu", "Cu", "Cu", "Cu", "Cu", "Cu", "Cu", "Cu", "Cu", "Cu", "Cu", "Cu", "Au", "Au", "Au", "Au"], "positions_angstrom": [[3.425, 2.811, 5.5], [3.425, 9.286, 5.5], [3.425, 15.76, 5.5], [4.239, 6.049, 5.501], [4.239, 12.524, 5.501], [4.239, 18.999, 5.501], [0.003, 1.52, 6.281], [0.003, 7.994, 6.281], [0.003, 14.469, 6.281], [2.553, 4.756, 6.278], [2.553, 11.231, 6.278], [2.553, 17.706, 6.278], [5.042, 4.122, 6.485], [5.042, 10.596, 6.485], [5.042, 17.071, 6.485], [2.62, 0.884, 6.486], [2.62, 7.359, 6.486], [2.62, 13.834, 6.486], [0.93, 6.051, 7.211], [0.93, 12.526, 7.211], [0.93, 19.001, 7.211], [1.627, 2.815, 7.211], [1.627, 9.289, 7.211], [1.627, 15.764, 7.211], [3.5, 4.282, 8.248], [3.5, 10.757, 8.248], [3.5, 17.232, 8.248], [4.16, 1.044, 8.248], [4.16, 7.519, 8.248], [4.16, 13.994, 8.248], [0.041, 2.973, 8.989], [0.041, 9.448, 8.989], [0.041, 15.923, 8.989], [2.513, 6.211, 8.989], [2.513, 12.686, 8.989], [2.513, 19.161, 8.989], [5.077, 5.643, 9.32], [5.071, 12.13, 9.34], [5.078, 18.616, 9.33], [2.594, 2.419, 9.34], [2.576, 8.894, 9.324], [2.584, 15.356, 9.317], [0.972, 1.096, 10.135], [0.917, 7.566, 10.105], [0.966, 14.038, 10.142], [1.599, 4.332, 10.141], [1.604, 10.807, 10.125], [1.625, 17.285, 10.08], [4.184, 2.66, 11.108], [4.181, 9.128, 11.088], [4.152, 15.579, 11.076], [3.497, 5.898, 11.084], [3.471, 12.383, 11.105], [3.47, 18.859, 11.094], [0.059, 4.61, 11.942], [0.028, 11.061, 11.888], [0.057, 17.553, 11.778], [2.548, 1.347, 11.992], [2.468, 7.85, 11.786], [2.494, 14.313, 12.011], [2.614, 3.995, 12.144], [2.576, 10.409, 12.138], [2.593, 16.895, 12.085], [5.1, 0.703, 12.134], [5.049, 7.209, 12.157], [5.06, 13.689, 12.122], [0.903, 2.665, 12.794], [0.836, 9.177, 12.931], [0.787, 15.7, 12.816], [1.723, 5.987, 12.841], [1.673, 12.351, 12.819], [1.688, 18.823, 12.874], [8.763, 20.22, 14.461], [6.574, 34.714, 14.916], [9.336, 29.748, 14.38], [6.181, 25.023, 14.979], [7.461, 22.552, 14.62], [5.343, 36.99, 14.474], [7.87, 32.352, 14.746], [5.196, 27.259, 14.695], [6.216, 20.326, 14.584], [9.144, 34.656, 14.365], [6.857, 30.025, 14.676], [8.852, 25.04, 14.113], [4.84, 22.732, 14.767], [7.936, 37.072, 14.719], [5.248, 32.249, 14.705], [7.792, 27.462, 14.543], [6.432, 21.644, 16.799], [9.203, 36.153, 16.756], [6.53, 31.37, 16.844], [9.144, 26.431, 16.72], [5.267, 23.988, 16.966], [7.725, 19.283, 16.742], [5.334, 33.707, 16.868], [7.888, 28.888, 16.773], [8.984, 21.559, 16.796], [6.636, 36.29, 16.882], [9.076, 31.278, 16.765], [6.636, 26.571, 16.862], [7.844, 24.057, 16.75], [5.174, 19.174, 16.702], [7.916, 33.801, 16.846], [5.323, 28.94, 16.739], [9.106, 23.172, 18.925], [6.552, 37.74, 18.925], [9.106, 32.884, 18.925], [6.552, 28.028, 18.925], [5.276, 20.744, 18.925], [7.829, 35.312, 18.925], [5.276, 30.456, 18.925], [7.829, 25.6, 18.925], [6.552, 23.172, 18.925], [9.106, 37.74, 18.925], [6.552, 32.884, 18.925], [9.106, 28.028, 18.925], [7.829, 20.744, 18.925], [5.276, 35.312, 18.925], [7.829, 30.456, 18.925], [5.276, 25.6, 18.925], [9.106, 19.934, 21.071], [6.552, 34.503, 21.071], [9.106, 29.646, 21.071], [6.552, 24.79, 21.071], [7.829, 22.362, 21.071], [5.276, 36.931, 21.071], [7.829, 32.075, 21.071], [5.276, 27.218, 21.071], [6.552, 19.934, 21.071], [9.106, 34.503, 21.071], [6.552, 29.646, 21.071], [9.106, 24.79, 21.071], [5.276, 22.362, 21.071], [7.829, 36.931, 21.071], [5.276, 32.075, 21.071], [7.829, 27.218, 21.071]]}, "structure_relaxed_by_DFT": {"cell_angstrom": [[5.106, 0.0, 0.0], [0.0, 19.424, 0.0], [0.0, 0.0, 26.571]], "elements": ["Si", "Si", "Si", "Si", "Si", "Si", "Ni", "Ni", "Ni", "Ni", "Ni", "Ni", "Ni", "Ni", "Ni", "Ni", "Ni", "Ni", "Si", "Si", "Si", "Si", "Si", "Si", "Si", "Si", "Si", "Si", "Si", "Si", "Ni", "Ni", "Ni", "Ni", "Ni", "Ni", "Ni", "Ni", "Ni", "Ni", "Ni", "Ni", "Si", "Si", "Si", "Si", "Si", "Si", "Si", "Si", "Si", "Si", "Si", "Si", "Ni", "Ni", "Ni", "Ni", "Ni", "Ni", "Ni", "Ni", "Ni", "Ni", "Ni", "Ni", "Si", "Si", "Si", "Si", "Si", "Si", "Cu", "Cu", "Cu", "Cu", "Cu", "Cu", "Cu", "Cu", "Cu", "Cu", "Cu", "Cu", "Au", "Au", "Au", "Au", "Cu", "Cu", "Cu", "Cu", "Cu", "Cu", "Cu", "Cu", "Cu", "Cu", "Cu", "Cu", "Au", "Au", "Au", "Au", "Cu", "Cu", "Cu", "Cu", "Cu", "Cu", "Cu", "Cu", "Cu", "Cu", "Cu", "Cu", "Au", "Au", "Au", "Au", "Cu", "Cu", "Cu", "Cu", "Cu", "Cu", "Cu", "Cu", "Cu", "Cu", "Cu", "Cu", "Au", "Au", "Au", "Au"], "positions_angstrom": [[3.425, 2.811, 5.5], [3.425, 9.286, 5.5], [3.425, 15.76, 5.5], [4.239, 6.049, 5.501], [4.239, 12.524, 5.501], [4.239, 18.999, 5.501], [0.003, 1.52, 6.281], [0.003, 7.994, 6.281], [0.003, 14.469, 6.281], [2.553, 4.756, 6.278], [2.553, 11.231, 6.278], [2.553, 17.706, 6.278], [5.042, 4.122, 6.485], [5.042, 10.596, 6.485], [5.042, 17.071, 6.485], [2.62, 0.884, 6.486], [2.62, 7.359, 6.486], [2.62, 13.834, 6.486], [0.93, 6.051, 7.211], [0.93, 12.526, 7.211], [0.93, 19.001, 7.211], [1.627, 2.815, 7.211], [1.627, 9.289, 7.211], [1.627, 15.764, 7.211], [3.5, 4.282, 8.248], [3.5, 10.757, 8.248], [3.5, 17.232, 8.248], [4.16, 1.044, 8.248], [4.16, 7.519, 8.248], [4.16, 13.994, 8.248], [0.041, 2.973, 8.989], [0.041, 9.448, 8.989], [0.041, 15.923, 8.989], [2.513, 6.211, 8.989], [2.513, 12.686, 8.989], [2.513, 19.161, 8.989], [5.074, 5.636, 9.306], [5.069, 12.122, 9.325], [5.071, 18.607, 9.323], [2.594, 2.41, 9.326], [2.58, 8.887, 9.317], [2.585, 15.349, 9.304], [0.966, 1.096, 10.11], [0.923, 7.56, 10.098], [0.962, 14.039, 10.129], [1.6, 4.33, 10.136], [1.601, 10.804, 10.106], [1.612, 17.278, 10.083], [4.191, 2.665, 11.096], [4.191, 9.126, 11.086], [4.147, 15.594, 11.078], [3.496, 5.896, 11.083], [3.465, 12.377, 11.096], [3.46, 18.847, 11.097], [0.058, 4.612, 11.929], [0.028, 11.058, 11.864], [0.052, 17.564, 11.804], [2.543, 1.349, 11.928], [2.474, 7.856, 11.787], [2.486, 14.309, 11.957], [2.626, 3.995, 12.131], [2.58, 10.41, 12.098], [2.578, 16.905, 12.078], [5.091, 0.712, 12.093], [5.044, 7.214, 12.132], [5.046, 13.684, 12.098], [0.91, 2.665, 12.769], [0.847, 9.177, 12.92], [0.78, 15.686, 12.795], [1.718, 5.995, 12.816], [1.674, 12.351, 12.799], [1.688, 18.854, 12.881], [8.684, 20.255, 14.377], [6.642, 34.694, 14.846], [9.332, 29.757, 14.313], [6.202, 24.991, 14.923], [7.418, 22.564, 14.597], [5.411, 36.954, 14.482], [7.899, 32.324, 14.712], [5.219, 27.224, 14.667], [6.132, 20.348, 14.557], [9.192, 34.643, 14.424], [6.857, 30.021, 14.643], [8.823, 25.054, 14.151], [4.796, 22.732, 14.708], [7.998, 37.076, 14.666], [5.276, 32.243, 14.666], [7.809, 27.482, 14.498], [6.412, 21.642, 16.748], [9.217, 36.118, 16.691], [6.546, 31.376, 16.784], [9.126, 26.447, 16.677], [5.266, 23.983, 16.89], [7.682, 19.288, 16.668], [5.334, 33.728, 16.789], [7.888, 28.881, 16.721], [8.969, 21.548, 16.73], [6.643, 36.276, 16.802], [9.101, 31.273, 16.719], [6.625, 26.562, 16.785], [7.851, 24.058, 16.69], [5.134, 19.153, 16.636], [7.916, 33.785, 16.79], [5.323, 28.938, 16.663], [9.106, 23.168, 18.842], [6.552, 37.736, 18.842], [9.106, 32.88, 18.842], [6.552, 28.024, 18.842], [5.276, 20.74, 18.842], [7.829, 35.308, 18.842], [5.276, 30.452, 18.842], [7.829, 25.596, 18.842], [6.552, 23.168, 18.842], [9.106, 37.736, 18.842], [6.552, 32.88, 18.842], [9.106, 28.024, 18.842], [7.829, 20.74, 18.842], [5.276, 35.308, 18.842], [7.829, 30.452, 18.842], [5.276, 25.596, 18.842], [9.106, 19.93, 20.987], [6.552, 34.499, 20.987], [9.106, 29.643, 20.987], [6.552, 24.787, 20.987], [7.829, 22.359, 20.987], [5.276, 36.927, 20.987], [7.829, 32.071, 20.987], [5.276, 27.215, 20.987], [6.552, 19.93, 20.987], [9.106, 34.499, 20.987], [6.552, 29.643, 20.987], [9.106, 24.787, 20.987], [5.276, 22.359, 20.987], [7.829, 36.927, 20.987], [5.276, 32.071, 20.987], [7.829, 27.215, 20.987]]}, "run_times": ["search of a film's placings with PET-MAD (136 atoms): 144 s on 16 vCPUs (AMD EPYC).", "r²SCAN+rVV10 relaxation of a slab, 5 runs (64 to 136 atoms): 126 to 751 s each on 16 vCPUs (AMD EPYC, Intel Xeon)."]}